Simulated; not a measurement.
{"material": "amorphous Ti₇₃Al₂₇ oxide", "nominal_atomic_percent": {"Al": 9.42, "O": 65.1, "Ti": 25.48}, "how_its_cells_were_made": "The learned potential PET-MAD-S 1.6 cooled 6 melts of about 102 atoms (starting temperature 3000 to 3300 K) at 67 to 74 K/ps, with its pressure corrected to DFT's, to 45% of their starting temperature, and then to 300 K in a few ps. VASP, in r²SCAN+rVV10 without spin, then relaxed each glass's atoms and volume at 0 K. Springs kept the hot anions from pairing. So fast a quench leaves more disorder than a real glass has, and the composition may really crystallise or unmix.", "cell": "Number 3 of 5. One cell's values scatter about the glass's.", "atoms_in_the_cell": {"Al": 10, "O": 67, "Ti": 26}, "structure": {"method": "A learned potential's quench, last relaxed in r²SCAN+rVV10 by our DFT code.", "cubic_cell_side_angstrom": 10.439, "positions_angstrom": {"Al": [[5.45, 5.72, 2.74], [0.43, 0.85, 8.02], [8.88, 6.82, 6.83], [1.44, 10.24, 3.41], [9.95, 8.87, 8.33], [2.17, 9.2, 6.35], [2.35, 6.02, 7.27], [4.01, 4.0, 0.62], [0.08, 6.64, 9.85], [8.7, 1.75, 9.42]], "O": [[7.13, 7.14, 6.5], [4.2, 7.07, 2.96], [8.74, 3.26, 5.34], [3.38, 3.12, 2.08], [9.66, 7.08, 8.35], [9.42, 1.57, 3.37], [9.2, 5.52, 0.09], [3.74, 0.49, 9.5], [7.89, 2.37, 7.93], [5.93, 4.8, 6.8], [4.12, 6.35, 8.18], [1.79, 1.53, 3.2], [7.02, 6.94, 0.69], [2.6, 5.21, 3.2], [0.12, 1.38, 6.34], [9.4, 1.26, 0.72], [2.66, 0.43, 5.71], [0.9, 6.09, 1.0], [10.43, 8.47, 10.11], [9.0, 8.76, 6.75], [1.55, 0.56, 0.43], [0.98, 9.6, 7.68], [2.04, 1.61, 7.97], [4.49, 0.91, 1.4], [9.87, 6.62, 5.33], [8.29, 4.25, 2.07], [9.39, 0.11, 8.87], [3.07, 9.93, 2.7], [3.55, 8.96, 7.64], [1.0, 4.91, 6.88], [3.51, 5.79, 0.45], [0.11, 4.85, 3.63], [6.16, 2.67, 5.69], [1.56, 7.42, 3.4], [6.83, 1.67, 2.16], [9.37, 7.06, 2.57], [8.63, 8.85, 4.12], [6.85, 5.35, 9.05], [0.85, 9.4, 4.85], [6.3, 8.58, 4.31], [3.51, 3.27, 7.09], [8.2, 9.17, 1.1], [1.75, 6.61, 8.93], [0.55, 3.43, 1.61], [8.77, 5.02, 6.91], [6.96, 6.43, 3.21], [5.62, 4.72, 1.28], [3.53, 2.68, 4.66], [2.56, 3.26, 10.02], [4.97, 0.47, 4.16], [5.22, 4.63, 4.04], [6.03, 9.65, 6.72], [1.06, 3.22, 4.98], [4.96, 2.9, 9.94], [1.93, 7.38, 6.18], [7.64, 0.53, 5.48], [5.85, 8.87, 1.93], [0.21, 9.51, 2.39], [3.67, 8.51, 4.95], [4.9, 1.14, 7.52], [6.51, 0.18, 9.93], [10.4, 2.38, 9.14], [4.52, 8.77, 10.15], [2.49, 8.19, 0.74], [3.44, 5.5, 5.83], [6.3, 8.1, 8.79], [7.62, 2.81, 0.05]], "Ti": [[4.75, 9.04, 3.52], [9.18, 1.51, 5.14], [9.81, 5.37, 2.01], [2.18, 2.09, 6.09], [3.67, 1.52, 3.06], [2.96, 6.82, 4.63], [4.67, 4.02, 5.54], [1.06, 2.37, 0.17], [2.38, 6.68, 1.88], [5.74, 0.91, 5.83], [3.67, 2.24, 8.6], [6.04, 1.63, 0.45], [6.54, 8.65, 0.16], [7.52, 8.0, 2.76], [3.35, 7.18, 9.69], [8.45, 2.37, 1.96], [10.27, 7.98, 4.11], [7.35, 5.11, 0.32], [4.91, 9.75, 8.35], [9.89, 9.82, 0.8], [10.24, 4.66, 5.61], [6.01, 6.41, 7.84], [1.65, 3.61, 3.23], [7.48, 8.99, 5.79], [7.5, 3.66, 6.8], [3.23, 10.08, 0.61]]}}, "density": {"method": "The volume that VASP's r²SCAN+rVV10 gave after the learned potential's quench.", "known_error": "It was 4% from the measured density (root mean square) in 45 oxide glasses and dense films.", "g_per_cm3": 3.78}, "thermal_conductivity": {"method": "Calculated by the harmonic theory of Allen and Feldman, in r²SCAN+rVV10 without spin, by our plane-wave PAW DFT code. That relaxed the cell's atoms again at its volume, to 0.003 eV/Å, and found its force constants by perturbation theory, at 500 eV and Γ. They were interpolated to 4×4×4 wavevectors, with the long-ranged forces of the Born charges. A mode's diffusivity sums its couplings to the others by the heat flux, and we gave that sum's delta function a Gaussian's standard deviation of 1.3 meV, which is four spacings of the lower half of the modes. The modes have Bose–Einstein statistics, and the structure is frozen at every temperature. Anharmonicity, the long free paths of sound waves, any electrons' heat and a film's interfaces are left out.", "known_error": "It usually reads low, and it failed its check on films. For about 55 bulk oxide glasses at room temperature, it gave a median 0.8 of the measured value, and 0.65 to 1.1 for eight in ten. About a quarter of those were measured as diffusivities, which we multiplied by our own heat capacities. For 19 oxide and nitride films the median was 0.8 too, but that range was 0.5 to 1.6, and it predicted the changes between one laboratory's films no better than assuming none. In–Zn and In–Ga–Zn oxides read 0.45 to 0.75, and no oxide of Hf or Zr could be checked. Other temperatures are nearly unchecked, and the cold values can be much lower still, as Si₃N₄'s was at 100 K.", "at_300_k_w_per_m_k": 1.34, "along_x_y_and_z_at_300_k_w_per_m_k": [1.29, 1.3, 1.42], "by_temperature_w_per_m_k": {"100 K": 0.554, "150 K": 0.85, "200 K": 1.07, "250 K": 1.23, "300 K": 1.34, "400 K": 1.48, "500 K": 1.56, "600 K": 1.61}}, "dielectric_response": {"method": "Perturbation theory in r²SCAN+rVV10 by our DFT code, on a shifted 2×2×2 mesh, with the ions' part from the harmonic modes at Γ. One soft mode can dominate that part in a cell.", "known_error": "These weren't themselves checked against measurements. In 356 oxide cells both constants were a median 2% above those of a method in VASP, whose static constant erred by about 25% against measured oxides. That one was 1.6 to 1.8 times too high for five of nine films with much La or Zr, and only 0.4 to 0.6 of the four highest measured constants, those of Nb₂O₅, SrTa₂O₆, LaLuO₃ and a bismuth borate.", "electronic_dielectric_constant": 4.88, "static_dielectric_constant": 25.0, "mean_born_charges_e": {"Al": 3.3, "O": -2.43, "Ti": 4.99}}, "notes_on_the_results": {"remarks": ["One melt gave no relaxation. The relaxation stalled."]}, "run_times": ["r²SCAN+rVV10 relaxation, perturbation theory with a field and Allen–Feldman sums in our DFT code (103 atoms): 586 s on 16 vCPUs (AMD EPYC)."]}